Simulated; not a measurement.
{"formula": "ZnPdPt2O6", "space_group": "Cmmm", "property": "Bader charges", "method": {"name": "r²SCAN, with Bader's analysis of the density", "program": "our DFT code", "known_error": "In our tests on over 100 crystals, our DFT code's and VASP's mean charges of an element differed by 0.01 e in the median, and by about 0.3 e at most, in perchlorates, where our DFT code's match a calculation with all the electrons."}, "notes": ["Sites are numbered by element in the order of the structure's list, and are given only where an element's atoms differ by 0.05 e or more.", "A Bader charge is not an oxidation state: in a salt it's usually smaller, and in an alloy it also counts how the atoms share the space.", "Our own script averages the atoms' charges, and gives any maximum of the density on a bond between two like atoms of a non-metal or metalloid to those atoms.", "The values leave out spin–orbit coupling.", "The remaining notes are on the crystal's structure and ground state.", "The gap of an oxide of Zn, Cd, In or tetravalent Sn in r²SCAN is often half the real one."], "structure": {"cell": {"a": 7.097, "b": 9.95, "c": 3.156}, "sites": [["Zn", "2a", 0, 0, 0], ["Pd", "2b", 0.5, 0, 0], ["Pt", "4f", 0.25, 0.25, 0.5], ["O", "4j", 0, 0.1494, 0.5], ["O", "8p", 0.2108, 0.3719, 0]], "relaxed_in": "r²SCAN", "starting_structure": "a calculated one, made by putting other elements into a structure from the Materials Project or the Crystallography Open Database and relaxing it with the learned potential PET-OMat"}, "values": {"mean_charges_e": {"Zn": 1.37, "Pd": 0.96, "Pt": 1.61, "O": -0.92}, "charges_of_unlike_sites_e": {"O1": -0.98, "O2": -0.9}, "mean_basin_volumes_Å3": {"Zn": 9.6, "Pd": 15.3, "Pt": 13.0, "O": 10.1}}, "ground_state": {"method": "r²SCAN", "program": "our DFT code", "energy_above_hull_meV_per_atom": 0, "magnetic_order": "none"}, "run_times": {"this_property": ["Our DFT code, r²SCAN single point with Bader charges (10 atoms, 360 k-points): 16 s on 4 vCPUs (AMD EPYC)."]}}